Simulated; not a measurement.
{"formula": "BaMgSiO4", "space_group": "P6_3", "property": "dielectric response", "method": {"name": "r²SCAN perturbation theory, at 0 K", "program": "dft", "known_error": "In our tests against measurements, in r²SCAN, electronic permittivities of main-group and closed-shell compounds were typically 4% too high (65 crystals)."}, "notes": ["The indices and the reflectance, at normal incidence, hold well below the gap and above the vibrations, and the polarisability is by Clausius and Mossotti's relation. A single permittivity is a mean over directions, and the single index and the reflectance follow from the mean electronic permittivity. The principal indices are listed lowest first, and the birefringence is their spread.", "Tensors have x along a and y in the plane of a and b, and a Born tensor is that of the atom at its site's listed position, with a row for each direction of the field. An element's sites are numbered in the structure's order.", "The listed frequencies are harmonic, at Γ and transverse, with each degenerate set given once. Stability away from Γ wasn't calculated.", "The remaining notes are on the crystal's structure and ground state.", "The gap in r²SCAN is typically 20 to 30% too narrow, by our tests."], "caution": "Some of these results are doubtful; see the notes after them.", "values": {"static_permittivity": null, "electronic_permittivity": 2.8, "ionic_permittivity": null, "refractive_index": 1.67, "principal_refractive_indices": [1.672, 1.672, 1.673], "birefringence": 0.001, "reflectance_below_the_gap": 0.063, "electronic_polarisability_Å3_per_formula_unit": 9.42, "static_permittivity_tensor": null, "electronic_permittivity_tensor": [[2.8, 0, 0], [0, 2.8, 0], [0, 0, 2.8]], "born_charges_e": [{"site": "Ba1", "mean": 2.66, "tensor": [[2.56, -0.01, 0], [0.01, 2.56, 0], [0, 0, 2.87]]}, {"site": "Ba2", "mean": 2.6, "tensor": [[2.6, -0.04, 0], [0.04, 2.6, 0], [0, 0, 2.6]]}, {"site": "Ba3", "mean": 2.68, "tensor": [[2.43, -0.07, 0], [0.07, 2.43, 0], [0, 0, 3.18]]}, {"site": "Mg", "mean": 1.91, "tensor": [[1.99, 0.03, 0], [-0.04, 1.92, -0.01], [-0.05, -0.01, 1.82]]}, {"site": "Si", "mean": 2.86, "tensor": [[2.94, 0.07, 0.04], [-0.08, 2.97, 0.09], [-0.01, -0.02, 2.68]]}, {"site": "O1", "mean": -1.88, "tensor": [[-1.42, -0.11, -0.16], [-0.07, -1.86, -0.06], [-0.14, -0.03, -2.37]]}, {"site": "O2", "mean": -1.85, "tensor": [[-1.98, 0.25, 0.37], [0.32, -1.81, -0.28], [0.41, -0.24, -1.75]]}, {"site": "O3", "mean": -1.85, "tensor": [[-1.63, 0.04, -0.07], [0.06, -2.25, 0.37], [-0.06, 0.4, -1.65]]}, {"site": "O4", "mean": -1.84, "tensor": [[-2.2, -0.32, 0.01], [-0.3, -1.72, 0.2], [-0.01, 0.21, -1.6]]}], "infrared_active_frequencies_cm-1": [29, 67, 75, 82, 91, 108, 113, 125, 152, 166, 176, 178, 206, 235, 249, 291, 337, 347, 354, 369, 397, 408, 422, 438, 449, 459, 521, 532, 566, 579, 594, 621, 864, 880, 911, 923, 926, 931, 954, 968], "permittivity_that_each_adds": null, "other_optical_frequencies_cm-1": [53, 55, 72, 78, 83, 91, 101, 123, 128, 155, 160, 188, 200, 220, 226, 233, 246, 282, 310, 327, 349, 350, 390, 407, 408, 435, 460, 462, 545, 553, 553, 583, 606, 625, 878, 878, 915, 925, 932, 950, 969, 988], "highest_polar_longitudinal_frequency_cm-1": 997}, "structure": {"cell": {"a": 9.128, "c": 8.757}, "sites": [["Ba", "2a", 0, 0, 0], ["Ba", "2b", "1/3", "2/3", 0.0172], ["Ba", "2b", "1/3", "2/3", 0.5247], ["Mg", "6c", 0.0124, 0.3317, 0.2132], ["Si", "6c", 0.0116, 0.3398, 0.8179], ["O", "6c", 0.0619, 0.3498, 0.9982], ["O", "6c", 0.0908, 0.236, 0.7326], ["O", "6c", 0.0939, 0.5343, 0.7568], ["O", "6c", 0.194, 0.7632, 0.3005]], "relaxed_in": "r²SCAN", "starting_structure": "a calculated one from the Materials Project"}, "ground_state": {"method": "r²SCAN", "program": "dft", "energy_above_hull_meV_per_atom": 22, "magnetic_order": "none"}, "notes_on_the_results": {"notes": ["The static permittivity is too unsure to count as a result. It rests on a polar vibration so soft, at 29 cm⁻¹, that a small error in the forces would change it by more than a fifth. As calculated, the static permittivity would be 19.2 in the plane of a and b and 11.1 along c, with a mean of 16.5. The polar vibrations' mean frequency, weighted by what each adds and taken over inverse squares, is only roughly 38 cm⁻¹.", "The lowest optical vibration's kinetic energy is 53% O and 39% Ba, and the highest one's 65% O and 35% Si."]}, "run_times": {"this_property": ["r²SCAN DFPT Γ-point phonons, permittivity and Born charges with their ground state (42 atoms, 3×3×3 k-mesh, further k-points of its own for the field's response): 3.3 min on 16 vCPUs (AMD EPYC)."]}}